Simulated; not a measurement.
{"formula": "BaBiBSe4", "space_group": "P2_1/m", "property": "spin–orbit splittings at the band edges", "method": {"name": "r²SCAN with spin–orbit coupling", "program": "dft", "known_error": "In our tests on 11 semiconductors with no atom heavier than tellurium, r²SCAN's split-off energies were typically 5% under the measured ones (in Carrier and Wei, arXiv:cond-mat/0403409), while its gaps are usually too narrow, and its spin splittings have had only one test against measurement (Sakano et al., arXiv:1205.3005)."}, "notes": ["The bands, and so the gap, were made self-consistent with spin–orbit coupling, with no atom moved.", "The crystal has an inversion, which with time reversal keeps every level twofold, so no band's spins are split.", "Coordinates of k are in the reciprocal axes of the conventional cell.", "The remaining notes are on the crystal's structure and ground state.", "Without spin–orbit coupling, the gap in r²SCAN+rVV10 of a compound of Pb, Bi or Po can be far wider than the real one, as it is in PbTe and Bi₂Te₃.", "With spin–orbit coupling a gap in r²SCAN+rVV10 is usually too narrow, so it needn't be nearer the real one than the gap without."], "structure": {"cell": {"a": 6.606, "b": 6.713, "c": 8.621, "beta": 108.46}, "sites": [["Ba", "2e", 0.2136, 0.25, 0.4286], ["Bi", "2e", 0.2605, 0.25, 0.9582], ["B", "2e", 0.707, 0.25, 0.8086], ["Se", "2e", 0.8906, 0.25, 0.0549], ["Se", "2e", 0.8985, 0.25, 0.6555], ["Se", "4f", 0.4911, 0.5062, 0.2372]], "relaxed_in": "r²SCAN+rVV10", "starting_structure": "a calculated one from the Alexandria database"}, "values": {"r²SCAN_gap_without_the_coupling_eV": 1.46, "r²SCAN_gap_with_the_coupling_eV": 1.12, "valence_top_at": "zone-boundary point k = (0.5, 0, −0.5)", "conduction_bottom_at": "near k = (0, 0.38, 0.5)", "valence_spin_splitting_meV": 0, "valence_spin_splitting_coefficient_α_eV_Å": 0, "conduction_spin_splitting_meV": 0, "conduction_spin_splitting_coefficient_α_eV_Å": 0}, "ground_state": {"method": "r²SCAN+rVV10", "program": "dft", "energy_above_hull_meV_per_atom": 42, "magnetic_order": "none"}, "notes_on_the_results": {"notes": ["Without the coupling, neither edge is a threefold level that lies clear of the other bands, so no split-off energy is given."]}, "run_times": {"this_property": ["r²SCAN single point (14 atoms, 24 k-points): 12 s on 4 vCPUs (AMD EPYC).", "r²SCAN single point (14 atoms, 120 k-points): 11 s on 16 vCPUs (AMD EPYC).", "r²SCAN single point with band energies, 2 runs (14 atoms, 24 k-points): 14 s (bands at 67 k-points) and 16 s (bands at 85 k-points) on 16 vCPUs (AMD EPYC).", "r²SCAN single point with band energies (14 atoms, 24 k-points, bands at 17 k-points): 17 s on 4 vCPUs (AMD EPYC).", "r²SCAN+SOC single point with band energies (14 atoms, 24 k-points, with a search for the band edges over many further k-points): 19 s on 16 vCPUs (AMD EPYC).", "Together these used 18 vCPU-minutes."]}}